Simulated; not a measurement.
{"formula": "Rh2IrZn9", "space_group": "P-1", "property": "electric field gradients and quadrupole couplings", "method": {"name": "r²SCAN", "program": "dft", "known_error": "These runs use's own PAW data, which differ from the ground state's."}, "notes": ["The gradients are for atoms at rest. Vzz is the tensor's principal value of largest size. A coupling is the size of eQVzz/h, for the isotope's tabulated quadrupole moment Q (Stone, IAEA, INDC(NDS)-0833, 2021). A site's number counts its element's sites in the structure's order.", "Spin–orbit coupling is left out, which can move the gradients at and beside Ir. In our tests it moved some heavy elements' by next to nothing, and Bi's in Bi₂Se₃ by over half."], "caution": "Some of these results are doubtful; see the notes after them.", "structure": {"cell": {"a": 4.58, "b": 4.796, "c": 7.913, "alpha": 89.88, "beta": 107.08, "gamma": 97.45}, "sites": [["Rh", "2i", 0.4947, 0.2521, 0.5998], ["Ir", "1a", 0, 0, 0], ["Zn", "1g", 0, 0.5, 0.5], ["Zn", "2i", 0.003, 0.5055, 0.1627], ["Zn", "2i", 0.0108, 0.9946, 0.3383], ["Zn", "2i", 0.4906, 0.247, 0.2625], ["Zn", "2i", 0.4955, 0.2398, 0.9206]], "relaxed_in": "r²SCAN", "starting_structure": "a calculated one from the Alexandria database"}, "values": {"sites": {"Rh": {"Vzz_1e21_V_per_m2": -5.05, "asymmetry": 0.04}, "Ir": {"Vzz_1e21_V_per_m2": 10.4, "asymmetry": 0.77, "Vzz_axis": "at 64° to its shortest bond (to Zn)", "isotope": "191Ir", "quadrupole_coupling_size_MHz": 205, "highest_NQR_line_MHz": 112}, "Zn1": {"Vzz_1e21_V_per_m2": -6.72, "asymmetry": 0.68, "isotope": "67Zn", "quadrupole_coupling_size_MHz": 19.8, "highest_NQR_line_MHz": 5.53}, "Zn2": {"Vzz_1e21_V_per_m2": -5.03, "asymmetry": 0.99, "isotope": "67Zn", "quadrupole_coupling_size_MHz": 14.9, "highest_NQR_line_MHz": 3.93}, "Zn3": {"Vzz_1e21_V_per_m2": 4.78, "asymmetry": 0.45, "isotope": "67Zn", "quadrupole_coupling_size_MHz": 14.1, "highest_NQR_line_MHz": 4.08}, "Zn4": {"Vzz_1e21_V_per_m2": 5.78, "asymmetry": 0.76, "isotope": "67Zn", "quadrupole_coupling_size_MHz": 17.0, "highest_NQR_line_MHz": 4.69}, "Zn5": {"Vzz_1e21_V_per_m2": 5.82, "asymmetry": 0.9, "isotope": "67Zn", "quadrupole_coupling_size_MHz": 17.2, "highest_NQR_line_MHz": 4.61}}}, "ground_state": {"method": "r²SCAN", "program": "dft", "energy_above_hull_meV_per_atom": 94, "magnetic_order": "none"}, "notes_on_the_results": {"notes": ["By Löwdin's projections in the DFT code, Ir's d orbitals hold 8.63 electrons, and dxy + dx²−y² − (dxz + dyz)/2 − dz² is +0.01, with z along the axis of Vzz. These counts move charge from anions to cations, so they compare only between sites with like neighbours, and to about 0.03 electron. A positive imbalance makes Vzz more positive, but uneven p orbitals, which aren't counted, often outweigh it.", "The gradient at Ir is less sure than the known error says.", "At Rh, Zn1, Zn2, Zn3, Zn4 and Zn5, a coarser mesh of k-points may change the gradient by up to a quarter, or by 0.04 × 10²¹ V/m² where it is small.", "Where the asymmetry is near 1, Vzz's sign and axis say little.", "The remaining notes are on the crystal's structure and ground state.", "Started from a learned potential's guess instead, DFT relaxes the crystal into another form, with space group P2/m and 13.63 Å³ per atom, which is 44 meV per atom lower, and which the energy above the hull doesn't count."]}, "run_times": {"this_property": ["r²SCAN single point with electric field gradients (12 atoms, 1,232 k-points): 60 s on 16 vCPUs (Intel Xeon).", "r²SCAN single point with electric field gradients on a coarser k-mesh as a check (12 atoms, 616 k-points): 56 s on 4 vCPUs (Intel Xeon).", "r²SCAN single point (12 atoms, 616 k-points): 57 s on 16 vCPUs (Intel Xeon).", "Together these used 35 vCPU-minutes."]}}